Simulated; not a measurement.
{"formula": "YPd4Au", "space_group": "F-43m", "property": "relaxed structure and formation energy", "method": {"name": "r²SCAN", "program": "dft", "known_error": "On alloys and other crystals with few anions or none in our tests, it missed measured formation enthalpies by 0.05 eV per atom and volumes by 1.5% on average. Its competing phases and elements may have used any of our builds. Put on one zero, their energies agreed within 0.13 meV per atom in nine of ten, but about one magnetic run in fifty ended in another state."}, "notes": ["A learned potential took the relaxation's first steps, and DFT finished it. No distortion of lower symmetry was looked for, except any that an order of spins or orbitals brings, so the crystal may be unstable against one.", "The values with spin–orbit coupling rest on a further run, with no atom moved. All the others leave it out.", "The hull is built from a list of measured and predicted phases of these elements, in the same method. Most of those were relaxed by a learned potential and then loosely by DFT, which in a few left the potential's cell as it was.", "In our tests the cohesive energies of 22 transition metals missed by 0.4 eV per atom on average, and a compound carries its elements' errors in proportion.", "The states at the Fermi level are averaged over about 0.1 eV.", "The formation energy is relative to hcp Y (ferromagnetic in r²SCAN, unlike the real metal; the moments lower that metal by about 40 meV per Y atom), fcc Pd (ferromagnetic in r²SCAN, unlike the real metal; the moments lower that metal by about 10 meV per Pd atom) and fcc Au.", "Our list of phases has no other structure of this formula, so none was compared."], "structure": {"cell": {"a": 7.468}, "sites": [["Y", "4a", 0, 0, 0], ["Pd", "16e", 0.6246, 0.6246, 0.6246], ["Au", "4c", 0.25, 0.25, 0.25]], "relaxed_in": "r²SCAN", "before_relaxation": {"source": "a calculated one from the Alexandria database", "space_group": "F-43m", "cell": {"a": 7.543}, "sites": [["Y", "4a", 0, 0, 0], ["Pd", "16e", 0.6247, 0.6247, 0.6247], ["Au", "4c", 0.25, 0.25, 0.25]]}}, "values": {"formation_energy_eV_per_atom": -0.613, "energy_above_hull_meV_per_atom": 24, "cohesive_energy_eV_per_atom": 4.6, "band_gap_eV": 0.0, "states_at_fermi_level_per_eV_per_atom": 0.5, "unenhanced_sommerfeld_coefficient_mJ_per_K2_per_mol_of_atoms": 1.18, "density_g_per_cm3": 11.35, "volume_Å3_per_atom": 17.35, "magnetic_order": "none", "formation_energy_with_spin_orbit_eV_per_atom": -0.607, "band_gap_with_spin_orbit_eV": 0.0, "states_at_fermi_level_with_spin_orbit_per_eV_per_atom": 0.51, "dimensions_of_bonding": 3, "is_polar": false, "nearest_neighbours_Å": {"Pd–Pd": 2.63, "Pd–Au": 3.1, "Y–Pd": 3.1}, "neighbours": {"Y": "12 Pd at 3.10 Å and 4 Au at 3.23 Å", "Pd": "6 Pd (3 at 2.63 and 3 at 2.65 Å), 3 Au at 3.10 Å and 3 Y at 3.10 Å [icosahedron]", "Au": "12 Pd at 3.10 Å and 4 Y at 3.23 Å"}, "lowest_mixture_of_other_formulas": [{"formula": "YPd6Au2", "space_group": "P4_2/mnm", "share_of_atoms": 0.6, "formation_energy_eV_per_atom": -0.463, "structure_is_from": "Alexandria"}, {"formula": "Y2Pd5Au", "space_group": "Pbam", "share_of_atoms": 0.267, "formation_energy_eV_per_atom": -0.907, "structure_is_from": "Alexandria"}, {"formula": "YPd3", "space_group": "Pm-3m", "share_of_atoms": 0.133, "formation_energy_eV_per_atom": -0.883, "structure_is_from": "the Materials Project"}], "energy_above_that_mixture_meV_per_atom": 24}, "notes_on_the_results": {"notes": ["No lower state came from starting with parallel spins."]}, "run_times": {"relaxation_and_ground_state": ["The learned potential PET-MAD, first guess at the structure, which DFT may not use (6 atoms): 11 s on 4 vCPUs (AMD EPYC).", "r²SCAN single point, 5 runs (6 atoms): from 6 s (7×7×7 k-mesh, light settings) to 11 s (1,024 k-points) on 4 vCPUs (AMD EPYC), summing to 43 s.", "r²SCAN relaxation (6 atoms, 7×7×7 k-mesh, 5 steps): 10 s on 4 vCPUs (AMD EPYC).", "r²SCAN single point with band energies (6 atoms, 432 k-points, bands at 83 k-points): 14 s on 4 vCPUs (AMD EPYC).", "r²SCAN single point with density of states (6 atoms, 6×6×6 k-mesh, 12×12×12 k-mesh for the density of states): 10 s on 4 vCPUs (AMD EPYC).", "r²SCAN+SOC single point with density of states (6 atoms, 6×6×6 k-mesh, 12×12×12 k-mesh for the density of states): 11 s on 16 vCPUs (AMD EPYC).", "Together these used 8.8 vCPU-minutes."]}}